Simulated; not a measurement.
{"material": "amorphous Ti₈₂Ba₁₈ oxide", "nominal_atomic_percent": {"Ba": 6.38, "O": 64.54, "Ti": 29.08}, "how_its_cells_were_made": "The learned potential PET-MAD-S 1.6 cooled 6 melts of about 100 atoms (starting temperature 3000 to 3300 K) at 66 to 73 K/ps, with its pressure corrected to DFT's, to 45% of their starting temperature, and then to 300 K in a few ps. VASP, in r²SCAN+rVV10 without spin, then relaxed each glass's atoms and volume at 0 K. Springs kept the hot anions from pairing. So fast a quench leaves more disorder than a real glass has, and the composition may really crystallise or unmix.", "cell": "Number 6 of 6. One cell's values scatter about the glass's.", "atoms_in_the_cell": {"Ba": 6, "O": 64, "Ti": 29}, "structure": {"method": "A learned potential's quench, last relaxed in r²SCAN+rVV10 by our DFT code.", "cubic_cell_side_angstrom": 10.862, "positions_angstrom": {"Ba": [[8.24, 2.31, 2.4], [5.51, 5.56, 2.51], [6.82, 3.39, 9.68], [1.2, 9.93, 8.28], [5.4, 0.01, 7.65], [3.1, 2.14, 0.15]], "O": [[9.43, 2.47, 5.32], [0.35, 0.27, 5.26], [10.11, 8.89, 6.87], [10.59, 1.28, 2.43], [8.77, 5.18, 5.21], [2.29, 8.78, 0.09], [8.01, 7.46, 9.96], [1.94, 2.19, 7.41], [5.58, 9.2, 5.72], [7.15, 8.41, 7.76], [6.23, 1.56, 0.7], [2.84, 7.28, 4.23], [9.26, 6.54, 7.51], [8.52, 10.81, 5.92], [2.91, 4.43, 5.57], [10.24, 1.39, 7.75], [1.18, 10.12, 2.46], [0.43, 8.47, 4.45], [4.35, 10.55, 1.15], [1.32, 6.96, 2.07], [2.42, 6.17, 10.39], [4.61, 3.29, 3.46], [8.44, 8.37, 4.88], [10.43, 5.74, 0.75], [3.04, 9.66, 6.5], [3.95, 2.01, 5.69], [3.42, 5.03, 8.28], [5.3, 7.08, 0.22], [0.06, 4.03, 6.57], [6.6, 6.09, 6.23], [4.44, 2.41, 8.57], [4.01, 6.94, 6.29], [2.82, 1.39, 2.99], [7.59, 4.85, 0.99], [2.45, 4.47, 2.78], [0.66, 5.52, 4.32], [9.39, 9.8, 9.09], [1.46, 6.59, 7.0], [4.37, 8.22, 8.99], [0.15, 0.36, 10.64], [5.63, 0.81, 3.77], [10.5, 8.68, 0.73], [0.52, 4.46, 8.98], [8.25, 3.74, 7.44], [1.14, 2.57, 4.56], [1.0, 3.72, 0.86], [10.11, 4.11, 2.88], [8.56, 0.09, 0.52], [3.38, 9.56, 3.71], [6.03, 9.67, 10.13], [7.83, 1.11, 8.59], [0.45, 7.3, 9.3], [9.43, 2.54, 10.51], [4.56, 4.38, 0.15], [6.78, 2.05, 6.17], [6.67, 9.79, 2.23], [5.32, 4.06, 6.59], [5.79, 5.98, 8.85], [8.28, 7.32, 1.88], [6.34, 7.57, 3.87], [9.04, 5.01, 9.65], [6.86, 3.69, 4.24], [9.31, 9.85, 3.01], [3.41, 10.8, 9.47]], "Ti": [[10.15, 4.19, 4.75], [8.47, 1.49, 6.77], [3.85, 8.66, 5.41], [0.44, 2.14, 6.41], [5.53, 2.3, 4.78], [4.18, 0.09, 2.89], [1.64, 8.42, 3.23], [9.89, 9.6, 5.28], [0.95, 7.56, 0.24], [8.58, 6.19, 0.46], [4.95, 5.74, 7.2], [6.65, 10.73, 0.68], [1.59, 5.94, 8.7], [0.97, 0.87, 3.58], [7.27, 4.29, 5.9], [9.65, 4.89, 7.86], [3.92, 9.45, 10.4], [10.47, 4.0, 10.57], [8.88, 8.22, 8.29], [2.89, 3.27, 4.03], [7.9, 8.65, 3.0], [10.41, 10.41, 1.34], [6.17, 7.84, 9.52], [4.25, 5.82, 10.13], [9.34, 0.69, 9.68], [2.07, 6.05, 5.39], [0.72, 5.04, 2.27], [6.83, 7.84, 5.56], [3.57, 3.1, 7.25]]}}, "density": {"method": "The volume that VASP's r²SCAN+rVV10 gave after the learned potential's quench.", "known_error": "It was 4% from the measured density (root mean square) in 45 oxide glasses and dense films.", "g_per_cm3": 4.19}, "thermal_conductivity": {"method": "Calculated by the harmonic theory of Allen and Feldman, in r²SCAN+rVV10 without spin, by our plane-wave PAW DFT code. That relaxed the cell's atoms again at its volume, to 0.003 eV/Å, and found its force constants by perturbation theory, at 500 eV and Γ. They were interpolated to 4×4×4 wavevectors, with the long-ranged forces of the Born charges. A mode's diffusivity sums its couplings to the others by the heat flux, and we gave that sum's delta function a Gaussian's standard deviation of 1.1 meV, which is four spacings of the lower half of the modes. The modes have Bose–Einstein statistics, and the structure is frozen at every temperature. Anharmonicity, the long free paths of sound waves, any electrons' heat and a film's interfaces are left out.", "known_error": "It usually reads low, and it failed its check on films. For about 55 bulk oxide glasses at room temperature, it gave a median 0.8 of the measured value, and 0.65 to 1.1 for eight in ten. About a quarter of those were measured as diffusivities, which we multiplied by our own heat capacities. For 19 oxide and nitride films the median was 0.8 too, but that range was 0.5 to 1.6, and it predicted the changes between one laboratory's films no better than assuming none. In–Zn and In–Ga–Zn oxides read 0.45 to 0.75, and no oxide of Hf or Zr could be checked. Other temperatures are nearly unchecked, and the cold values can be much lower still, as Si₃N₄'s was at 100 K.", "at_300_k_w_per_m_k": 0.914, "along_x_y_and_z_at_300_k_w_per_m_k": [0.963, 0.851, 0.93], "by_temperature_w_per_m_k": {"100 K": 0.437, "150 K": 0.617, "200 K": 0.748, "250 K": 0.844, "300 K": 0.914, "400 K": 1.01, "500 K": 1.06, "600 K": 1.09}}, "dielectric_response": {"method": "Perturbation theory in r²SCAN+rVV10 by our DFT code, on a shifted 2×2×2 mesh, with the ions' part from the harmonic modes at Γ. One soft mode can dominate that part in a cell.", "known_error": "These weren't themselves checked against measurements. In 356 oxide cells both constants were a median 2% above those of a method in VASP, whose static constant erred by about 25% against measured oxides. That one was 1.6 to 1.8 times too high for five of nine films with much La or Zr, and only 0.4 to 0.6 of the four highest measured constants, those of Nb₂O₅, SrTa₂O₆, LaLuO₃ and a bismuth borate.", "electronic_dielectric_constant": 4.71, "static_dielectric_constant": 35.6, "mean_born_charges_e": {"Ba": 2.94, "O": -2.49, "Ti": 4.9}}, "run_times": ["r²SCAN+rVV10 relaxation, perturbation theory with a field and Allen–Feldman sums in our DFT code (99 atoms): 633 s on 16 vCPUs (AMD EPYC)."]}